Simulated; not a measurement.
{"formula": "Ca3Si9B36C", "space_group": "R3m", "property": "piezoelectric response", "method": {"name": "r²SCAN, from the Berry phases and stresses of strained cells, the Born charges and the vibrations at Γ, at 0 K", "program": "dft", "known_error": "In our tests of r²SCAN on three crystals like wurtzite, d₃₃ was 2 to 20% from the measured one, and a soft crystal's coefficients, or those whose electrons' and atoms' parts largely cancel, can be much further off."}, "notes": ["The coefficients are the independent ones of one domain, in Voigt's notation, with x along a and y in the plane of a and b. e is for a held strain, and d for a free crystal. Both change sign in the inverted crystal.", "The remaining notes are on the crystal's structure and ground state.", "The gap in r²SCAN is typically 20 to 30% too narrow, by our tests."], "caution": "Some of these results are doubtful; see the notes after them.", "values": {"largest_longitudinal_e_C_per_m2": 0.01, "largest_longitudinal_d_pC_per_N": 0.0, "largest_shear_d_pC_per_N": 0.1, "size_of_hydrostatic_d_pC_per_N": 0.0, "largest_longitudinal_g_mV_m_per_N": 0.4, "largest_thickness_coupling_k2_percent": 0.0, "largest_shear_thickness_coupling_k2_percent": 0.0, "largest_clamped_film_e31f_C_per_m2": 0.0, "largest_harvesting_figure_GPa": 0.0, "e_C_per_m2": {"e15": -0.01, "e22": 0.0, "e31": 0.0, "e33": -0.01}, "d_pC_per_N": {"d15": -0.1, "d22": 0.0, "d31": 0.0, "d33": 0.0}, "elastic_constants_GPa": {"C11": 406, "C12": 61.4, "C13": 51.7, "C33": 373, "C44": 137, "C14": -17.7}}, "structure": {"cell": {"a": 10.146, "c": 16.558}, "sites": [["Ca", "9b", 0.1661, 0.8339, 0], ["Si", "3a", 0, 0, 0.0945], ["Si", "3a", 0, 0, 0.2364], ["Si", "3a", 0, 0, 0.7116], ["Si", "9b", 0.1325, 0.8675, 0.2728], ["Si", "9b", 0.1999, 0.8001, 0.7288], ["B", "9b", 0.0858, 0.9142, 0.5632], ["B", "9b", 0.1432, 0.8568, 0.3982], ["B", "9b", 0.1855, 0.8145, 0.6034], ["B", "9b", 0.2366, 0.7634, 0.4367], ["B", "18c", 0.0007, 0.1783, 0.8642], ["B", "18c", 0.0069, 0.2952, 0.5518], ["B", "18c", 0.0393, 0.3631, 0.4505], ["B", "18c", 0.1603, 0.4908, 0.1356], ["C", "3a", 0, 0, 0.6006]], "relaxed_in": "r²SCAN", "starting_structure": "a guess, made by putting other elements into another crystal's structure, and relaxing or resizing it with learned potentials"}, "ground_state": {"method": "r²SCAN", "program": "dft", "energy_above_hull_meV_per_atom": 0, "magnetic_order": "none"}, "notes_on_the_results": {"notes": ["The longitudinal e is largest in size along c, at −0.01 C/m². Of that, +0.04 comes from the electrons with the atoms held, and −0.05 from the atoms' shifts, to which the vibration at 447 cm⁻¹ (74% B and 24% Si, by kinetic energy) gives −0.03.", "A plate's most nearly longitudinal thickness vibration has a coupling k² of under 0.1%, however the plate is cut. A shear thickness vibration's k² is under 0.1% in any cut.", "In a film that its substrate holds in the plane, the transverse coefficient e₃₁,f, which is the charge on its faces for a stretch in the plane, is up to 0.00 C/m² in size, with the film's normal along (x, y, z) = (0.00, −0.61, 0.80). The harvesting figure e₃₁,f²/ε is under 0.1 GPa.", "In size, the largest longitudinal d is 0.0 pC/N, along c. The largest voltage coefficient g of a plate with electrodes on its faces, which is d over the free crystal's permittivity, both along its normal, is 0.4 mV m/N, along c. The largest shear coefficient of any cut is 0.1 pC/N in size, with the field along a, and the shear in a plane that contains the field. The hydrostatic coefficient, which is the polarisation that an equal pressure on all sides gives, is 0.0 pC/N in size. For a field along the polar axis, in whichever sense gives the larger result, the least of the three principal strain coefficients is 0.0 pC/N. That is no further from zero than its error of 0.8 pC/N, so its sign isn't settled.", "No total e here reaches 0.1 C/m², and two programs' values can differ by 0.02 C/m², so e and the figures that follow from it are rough.", "A run warned that its k-mesh is coarse for the Berry phase, since the states at two neighbouring points overlap by only 0.79. So e and the figures that follow from it may be off, by an amount that we haven't tested."]}, "run_times": {"this_property": ["r²SCAN DFPT Γ-point phonons, permittivity and Born charges with their ground state (49 atoms, 50 k-points, further k-points of its own for the field's response): 4.0 min on 16 vCPUs (Intel Xeon).", "r²SCAN single point with Berry-phase polarisation (49 atoms, 3×3×3 k-mesh): 37 s on 4 vCPUs (Intel Xeon).", "r²SCAN single point with Berry-phase polarisation, 4 runs (49 atoms, 3×3×3 k-mesh): 9 to 23 s each on 16 vCPUs (Intel Xeon), summing to 62 s.", "Together these used 82 vCPU-minutes."]}}